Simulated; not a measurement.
{"material": "amorphous SiO₂/largely crystalline HfO₂ with an oxide layer of W", "family": "dipole layers between amorphous silica and largely crystalline hafnia", "design": {"dopant": "W", "codopant": null, "share": 50}, "added_cations_1e14_per_cm2": {"W": 7.26}, "method": "Learned potentials made this structure. NEP89 quenched the two films, and PET-MAD relaxed them, and then, with every mass set to 25 u, melted the middle of the stack at 5000 K, held it at 3200 K for 4.5 ps, cooled it to 1400 K in 9 ps and then to 100 K, and relaxed it. r²SCAN at 500 eV (PAW, Γ point, dipole correction) then relaxed it for up to 12 steps, towards 0.12 eV/Å. Atoms tagged 0 stayed where the potentials put them, and those tagged 2 moved as one body. The undoped stacks' and crystalline oxides' values were calculated beforehand in the DFT code, with the same PAW files. A threshold shift is the vacuum step of a blank, which is the same stack with a layer of HfO₂, less this stack's.", "check_against_measurements": "This method missed its check: for six elements, differences between mean shifts were 0.32 V off, where 0.25 was allowed and predicting no change gives 0.44. That supports a large change's direction, and not its size. The other quantities are unchecked. No measured shift was compared for W.", "limits": "There is no silicon channel, gate metal or fixed charge, and the layer was put at the interface by hand. The potentials have no explicit long-range electrostatics. PET-MAD's energies favour large dipoles more than r²SCAN's do, so it probably exaggerates differences between layers. The slab's free faces can set its gap. The melt's height is fixed by an assumed volume for each oxide, which the added thickness mostly repeats.", "note": "This is one small glass. Its step scatters from glass to glass by 0.6 to 1.2 V, depending on the layer, so only the mean of many is a prediction. A state's shares are as the DFT code divides it among the atoms, and another division would give other shares.", "zero_of_the_shifts": "The blank only adds HfO₂ to HfO₂, which should shift nothing, yet its vacuum step lies 0.26 ± 0.05 V from that of the stack with no layer, for an unknown cause. So the zero of these shifts is unsure by about that much, and those from the blank were mostly more negative than the measured ones. This layer's mean shift is negative from the blank and positive from the stack with no layer, so the calculation doesn't show which way it moves a threshold.", "threshold_shift_of_all_cells_V": {"mean": -0.239, "standard_error": 0.08, "cells": 127, "mean_from_the_stack_with_no_layer": 0.022}, "r2SCAN": {"vacuum_step_hafnia_less_silica_eV": -0.816, "slab_gap_eV": 2.103, "highest_filled_state_shares": {"O": 0.95, "Si": 0.0, "Hf": 0.05, "W": 0.0}, "lowest_empty_state_shares": {"O": 0.38, "Si": 0.02, "Hf": 0.01, "W": 0.6}, "threshold_shift_V": -0.81, "largest_force_left_eV_per_angstrom": 0.108, "dopants": {"W": {"effective_coordination_number": 4.44, "oxygen_bond_angstrom": 1.827, "share_of_its_oxygens_on_Si": 0.18, "share_of_its_oxygens_on_Hf": 0.48}}, "Si_O_Si_bridges": 45, "oxygens_on_one_Si": 6, "O_O_bonds": 0}, "structure_from_the_learned_potentials": {"cell_angstrom": [10.5, 10.5, 31.0], "elements": "O Si O O O O O O O O O O O Si Si Si O O Si Si O O O O Si Si O Si Si O Si O Si O O O O Si O Si Si O O O Si O O O O O Si O O O O O O O Si O Si O Si O O Si Si Si Si O O O O Hf O O O Hf O O O Hf O O Hf O O Hf Hf O O Hf O O O O Hf O O O O Hf Hf O Hf O Hf Hf O Hf O O O Hf O O Hf O O Hf O O O Hf Hf O Hf O O O O Hf Hf O O Hf O O O O O Hf O O O W O O O W W W W O O O O O O W O O O O O O W O O O O W O O O O", "tags": "10011000111011110011001000001110011011000111110101101001111000011100110012112122211122112221111112212122222121121222112122112111221221122111222111111111111111111111111111111111", "positions_angstrom": [[7.018, 9.295, 11.008], [8.002, 7.991, 6.186], [7.133, 3.147, 7.557], [7.814, 6.678, 9.664], [2.152, 9.316, 9.836], [8.863, 3.274, 5.649], [6.727, 7.056, 5.799], [1.797, 2.548, 8.636], [8.503, 7.88, 12.476], [5.448, 5.566, 12.608], [2.624, 7.134, 10.95], [3.029, 1.208, 6.722], [9.353, 10.336, 12.052], [5.688, 9.37, 11.935], [10.133, 4.172, 11.739], [1.716, 8.47, 11.209], [7.755, 9.486, 5.524], [6.931, 1.698, 5.3], [5.142, 4.462, 11.452], [0.359, 0.447, 11.923], [6.109, 5.636, 7.932], [7.339, 0.576, 7.661], [0.142, 3.674, 10.308], [2.779, 5.827, 8.538], [5.842, 5.8, 6.345], [6.678, 1.872, 8.427], [9.803, 2.257, 8.105], [6.895, 0.259, 6.102], [3.671, 9.929, 9.829], [9.845, 6.248, 14.03], [9.743, 6.869, 12.538], [10.271, 7.116, 8.317], [10.006, 3.238, 6.786], [0.381, 1.494, 13.173], [5.114, 2.922, 11.896], [5.298, 10.439, 6.104], [6.34, 4.66, 10.366], [5.369, 1.532, 11.109], [10.113, 4.796, 7.232], [2.876, 5.554, 6.938], [8.895, 7.682, 8.976], [6.659, 1.768, 10.068], [5.672, 0.457, 12.303], [4.434, 9.06, 10.973], [8.548, 9.107, 11.419], [9.059, 3.147, 12.403], [8.03, 8.326, 7.771], [3.705, 4.789, 10.773], [1.516, 6.285, 6.353], [5.722, 8.299, 13.147], [9.554, 2.287, 13.698], [4.183, 9.732, 8.27], [4.005, 0.954, 10.368], [0.881, 2.665, 6.137], [4.234, 6.1, 6.214], [9.366, 8.76, 10.061], [1.546, 9.86, 12.128], [0.503, 7.672, 11.949], [3.487, 6.189, 9.968], [3.01, 3.944, 6.745], [10.464, 6.344, 6.893], [6.355, 4.455, 5.53], [4.367, 0.51, 7.308], [9.489, 5.62, 11.538], [0.408, 1.13, 10.437], [6.365, 6.0, 9.454], [2.219, 2.569, 7.056], [7.271, 3.165, 5.944], [0.378, 2.356, 9.383], [4.998, 6.819, 9.814], [9.401, 7.14, 5.887], [5.075, 1.674, 8.21], [7.255, 7.098, 21.87], [9.229, 10.063, 25.272], [4.053, 7.297, 22.047], [6.127, 9.453, 20.574], [5.729, 8.6, 23.878], [9.348, 0.565, 21.609], [2.229, 0.823, 23.692], [2.23, 3.348, 23.88], [7.48, 0.857, 25.648], [3.709, 4.75, 16.627], [5.72, 5.663, 17.541], [10.477, 7.254, 18.897], [7.478, 7.481, 24.168], [3.977, 6.108, 25.639], [4.03, 2.056, 22.059], [4.135, 3.132, 20.203], [2.23, 10.065, 25.273], [3.98, 8.915, 25.699], [9.227, 0.817, 23.689], [5.71, 0.691, 21.558], [6.169, 4.324, 20.464], [8.067, 9.186, 15.293], [0.792, 4.371, 12.956], [8.136, 0.442, 17.671], [4.019, 8.612, 20.371], [3.979, 0.857, 25.643], [2.229, 8.598, 23.881], [0.292, 9.858, 18.56], [5.73, 6.074, 23.687], [2.055, 5.982, 21.601], [3.979, 2.232, 24.173], [9.229, 3.343, 23.883], [5.729, 4.817, 25.269], [7.476, 3.667, 25.698], [3.978, 7.484, 24.17], [0.414, 3.094, 20.018], [7.478, 8.915, 25.695], [5.55, 5.948, 21.584], [2.285, 2.265, 20.143], [0.48, 3.664, 25.698], [7.546, 1.479, 22.0], [5.73, 10.066, 25.272], [9.231, 8.594, 23.88], [0.476, 6.105, 25.648], [7.526, 8.062, 20.134], [9.956, 0.664, 16.111], [9.232, 6.067, 23.687], [2.313, 0.709, 21.559], [2.223, 6.072, 23.689], [3.98, 3.667, 25.698], [0.727, 4.637, 21.195], [0.746, 8.602, 20.336], [0.479, 7.478, 24.173], [3.191, 6.711, 17.025], [7.057, 4.54, 18.755], [9.134, 4.026, 18.927], [0.48, 8.914, 25.7], [7.478, 6.108, 25.64], [4.433, 3.012, 15.684], [2.229, 4.816, 25.271], [7.478, 2.23, 24.174], [0.631, 7.401, 21.999], [5.523, 7.017, 19.809], [0.48, 2.229, 24.172], [5.729, 3.349, 23.878], [4.194, 0.937, 17.682], [9.483, 1.472, 19.765], [0.35, 2.035, 21.91], [5.732, 0.823, 23.691], [9.229, 4.815, 25.272], [0.477, 0.855, 25.644], [0.634, 10.054, 21.801], [7.049, 8.332, 18.051], [10.027, 0.801, 17.999], [0.639, 2.184, 18.021], [4.167, 3.615, 18.208], [5.579, 7.808, 15.829], [10.045, 5.639, 18.288], [0.506, 4.927, 14.744], [5.524, 7.573, 17.6], [5.716, 6.657, 14.113], [2.384, 9.825, 20.032], [0.948, 8.57, 16.262], [1.052, 4.77, 18.668], [6.728, 2.917, 17.623], [3.778, 4.815, 21.303], [9.052, 9.237, 20.612], [5.268, 2.004, 16.906], [4.479, 5.65, 14.978], [2.389, 7.304, 20.096], [1.746, 6.454, 14.505], [8.34, 1.365, 14.226], [4.336, 8.722, 18.275], [3.99, 10.033, 21.85], [2.317, 7.731, 15.678], [7.234, 6.099, 14.591], [1.876, 4.312, 15.781], [8.196, 6.234, 18.971], [3.314, 8.826, 14.811], [8.086, 0.302, 15.769], [5.47, 1.734, 19.939], [10.105, 5.592, 16.483], [9.934, 3.376, 14.875], [6.262, 0.825, 15.861]]}, "structure_after_r2SCAN": {"cell_angstrom": [10.5, 10.5, 31.0], "elements": "O Si O O O O O O O O O O O Si Si Si O O Si Si O O O O Si Si O Si Si O Si O Si O O O O Si O Si Si O O O Si O O O O O Si O O O O O O O Si O Si O Si O O Si Si Si Si O O O O Hf O O O Hf O O O Hf O O Hf O O Hf Hf O O Hf O O O O Hf O O O O Hf Hf O Hf O Hf Hf O Hf O O O Hf O O Hf O O Hf O O O Hf Hf O Hf O O O O Hf Hf O O Hf O O O O O Hf O O O W O O O W W W W O O O O O O W O O O O O O W O O O O W O O O O", "tags": "10011000111011110011001000001110011011000111110101101001111000011100110012112122211122112221111112212122222121121222112122112111221221122111222111111111111111111111111111111111", "positions_angstrom": [[7.038, 9.291, 10.996], [8.002, 7.991, 6.186], [7.133, 3.147, 7.557], [7.828, 6.668, 9.666], [2.167, 9.306, 9.818], [8.863, 3.274, 5.649], [6.727, 7.056, 5.799], [1.797, 2.548, 8.636], [8.543, 7.882, 12.469], [5.49, 5.558, 12.519], [2.67, 7.13, 10.945], [3.029, 1.208, 6.722], [9.362, 10.343, 12.051], [5.711, 9.347, 11.923], [10.152, 4.161, 11.733], [1.728, 8.446, 11.172], [7.755, 9.486, 5.524], [6.931, 1.698, 5.3], [5.164, 4.426, 11.403], [0.378, 0.43, 11.928], [6.109, 5.636, 7.932], [7.339, 0.576, 7.661], [0.125, 3.674, 10.286], [2.779, 5.827, 8.538], [5.842, 5.8, 6.345], [6.678, 1.872, 8.427], [9.803, 2.257, 8.105], [6.895, 0.259, 6.102], [3.684, 9.917, 9.83], [10.019, 6.285, 14.002], [9.77, 6.855, 12.512], [10.271, 7.116, 8.317], [10.006, 3.238, 6.786], [0.439, 1.456, 13.188], [5.127, 2.901, 11.886], [5.298, 10.439, 6.104], [6.356, 4.608, 10.31], [5.38, 1.507, 11.114], [10.113, 4.796, 7.232], [2.876, 5.554, 6.938], [8.895, 7.682, 8.976], [6.666, 1.743, 10.065], [5.682, 0.429, 12.304], [4.46, 9.043, 10.956], [8.568, 9.11, 11.412], [9.13, 3.115, 12.436], [8.03, 8.326, 7.771], [3.723, 4.754, 10.736], [1.516, 6.285, 6.353], [5.776, 8.258, 13.111], [9.65, 2.29, 13.742], [4.183, 9.732, 8.27], [4.011, 0.936, 10.374], [0.881, 2.665, 6.137], [4.234, 6.1, 6.214], [9.363, 8.78, 10.038], [1.539, 9.807, 12.119], [0.492, 7.621, 11.807], [3.509, 6.169, 9.963], [3.01, 3.944, 6.745], [10.464, 6.344, 6.893], [6.355, 4.455, 5.53], [4.367, 0.51, 7.308], [9.442, 5.582, 11.568], [0.432, 1.126, 10.444], [6.385, 5.981, 9.45], [2.219, 2.569, 7.056], [7.271, 3.165, 5.944], [0.379, 2.349, 9.384], [5.022, 6.797, 9.827], [9.401, 7.14, 5.887], [5.075, 1.674, 8.21], [7.58, 6.956, 21.742], [9.564, 9.906, 25.171], [4.387, 7.166, 21.947], [6.452, 9.318, 20.469], [6.063, 8.443, 23.778], [9.668, 0.438, 21.514], [2.563, 0.666, 23.591], [2.564, 3.191, 23.78], [7.814, 0.7, 25.547], [3.903, 4.661, 16.562], [5.955, 5.536, 17.469], [10.754, 7.11, 18.889], [7.812, 7.324, 24.068], [4.312, 5.95, 25.539], [4.382, 1.924, 21.951], [4.438, 3.011, 20.154], [2.564, 9.908, 25.172], [4.315, 8.758, 25.599], [9.562, 0.66, 23.588], [6.04, 0.56, 21.428], [6.442, 4.187, 20.345], [8.219, 9.168, 15.258], [0.884, 4.387, 12.861], [8.413, 0.334, 17.702], [4.333, 8.49, 20.29], [4.314, 0.7, 25.543], [2.564, 8.441, 23.78], [0.587, 9.728, 18.48], [6.064, 5.917, 23.586], [2.374, 5.85, 21.504], [4.313, 2.075, 24.072], [9.563, 3.186, 23.783], [6.064, 4.66, 25.168], [7.81, 3.51, 25.598], [4.312, 7.326, 24.069], [0.732, 2.963, 19.921], [7.812, 8.758, 25.594], [5.871, 5.822, 21.485], [2.602, 2.15, 20.065], [0.815, 3.507, 25.598], [7.861, 1.35, 21.891], [6.064, 9.909, 25.171], [9.565, 8.437, 23.78], [0.811, 5.948, 25.548], [7.85, 7.932, 20.019], [10.148, 0.579, 16.052], [9.567, 5.91, 23.587], [2.623, 0.577, 21.465], [2.558, 5.914, 23.589], [4.314, 3.51, 25.597], [1.044, 4.519, 21.068], [1.063, 8.477, 20.262], [0.813, 7.321, 24.073], [3.427, 6.611, 16.965], [7.336, 4.396, 18.64], [9.432, 3.917, 18.845], [0.814, 8.757, 25.599], [7.813, 5.951, 25.539], [4.65, 2.904, 15.675], [2.563, 4.658, 25.171], [7.812, 2.073, 24.073], [0.96, 7.262, 21.906], [5.822, 6.894, 19.702], [0.814, 2.072, 24.072], [6.063, 3.192, 23.777], [4.167, 0.845, 17.582], [9.806, 1.359, 19.687], [0.681, 1.898, 21.814], [6.066, 0.666, 23.59], [9.564, 4.658, 25.171], [0.811, 0.698, 25.543], [0.949, 9.924, 21.72], [7.326, 8.218, 17.936], [10.331, 0.677, 17.909], [0.953, 2.052, 17.94], [4.402, 3.488, 18.144], [5.799, 7.682, 15.755], [10.324, 5.524, 18.217], [0.697, 4.945, 14.661], [5.795, 7.449, 17.536], [5.862, 6.591, 14.036], [2.695, 9.7, 19.956], [1.158, 8.443, 16.284], [1.348, 4.647, 18.526], [6.965, 2.802, 17.554], [4.093, 4.694, 21.233], [9.353, 9.111, 20.536], [5.351, 1.922, 16.995], [4.678, 5.543, 14.926], [2.708, 7.171, 20.002], [1.946, 6.458, 14.405], [8.432, 1.417, 14.339], [4.623, 8.617, 18.203], [4.322, 9.914, 21.754], [2.541, 7.67, 15.65], [7.407, 6.004, 14.384], [2.102, 4.284, 15.623], [8.468, 6.116, 18.852], [3.498, 8.832, 14.826], [8.212, 0.26, 15.821], [5.721, 1.56, 19.763], [10.372, 5.568, 16.407], [10.109, 3.406, 14.855], [6.391, 0.678, 16.012]]}, "run_times": ["melt and quench of 2 cells with the learned potential PET-MAD, 64 runs (176 atoms): 2,266 to 5,828 s each on 4 vCPUs (AMD EPYC, Intel Xeon).", "r²SCAN relaxation, 126 runs (176 atoms): 113 to 816 s each on 16 vCPUs (AMD EPYC, Intel Xeon).", "HSE06 single point, 4 runs (176 atoms): 574 to 992 s each on 16 vCPUs (AMD EPYC, Intel Xeon).", "r²SCAN relaxation (176 atoms): 554 s on 16 vCPUs (AMD EPYC)."]}